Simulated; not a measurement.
{"material": "amorphous Mg₀.₇Hf₀.₃O₀.₉₅N₀.₂₄ on Si", "family": "amorphous insulators on silicon, germanium and other cubic channels", "design": {"channel": "Si", "host": "Mg", "guest": "Hf", "share": 0.3, "nitrogen": 0.2}, "what": "one periodic stack of amorphous Mg₀.₇Hf₀.₃O₀.₉₅N₀.₂₄ and Si(001), with two interfaces", "formula": "Hf19Mg44N18O71Si88", "method": "A stack is periodic, with two abrupt interfaces on Si(001), and has no native oxide, interlayer, hydrogen or fixed charge. The insulator has just enough extra anions to take the electrons of the faces' cut bonds. The insulator was melted and quenched between the faces by the learned potential PET-MAD, with every mass set to 25 u, under restraints that keep the channel whole, its back bonds free of anions, the anions apart and the film unpolarised. Then r²SCAN relaxed it for up to about eight steps at one k-point, with the channel's inner planes held, and lined up the two sides by the potentials at their atoms. The insulator's edges are medians over 6 cells of the glass alone, which PET-MAD quenched and r²SCAN relaxed. They are from PBE0 with 1/ε∞ of exact exchange, in one snapshot of PET-MAD's zero-point and 300 K vibrations. The channel's edges are HSE06's at r²SCAN's lattice, with the valence edge raised as spin–orbit coupling raises r²SCAN's. The code is our DFT code, but for the channel's lattice and spin–orbit shift and the glass's ε∞, which are VASP's.", "check_against_measurements": {"summary": "This method failed its check, against internal photoemission from one group on 12 channels and photoemission from seven groups on silicon. Between channels, a change in the insulator's conduction edge over the channel's valence edge was 0.68 eV off (root mean square), where 0.5 was allowed and predicting no change gives 0.70. A change of insulator was 0.69 eV off for electrons, against 0.64, and 0.87 for holes, against 0.92. Without silica, both were about twice as far off as predicting no change. Against internal photoemission, the conduction edges of insulators other than silica lay 0.5 eV too low on silicon, on average, and 0.5 eV too high on germanium. Barriers for holes were 0.7 eV too high on average, and Al₂O₃'s and HfO₂'s on silicon 0.9 to 2.3 eV too high. Nine of the alloy channels weren't compared, SiGe among them. The channel's gap, which the barrier for electrons subtracts, is unchecked, as are the density, the permittivity and the bonds.", "properties": {}}, "caveats": ["The potential feels no long-range field, and it sets where the ions near the interface end up, and so the interface's dipole. Melting eight pairs again in r²SCAN moved their mean barriers by up to 0.7 eV, and the standard errors leave that out.", "A stack has a gap if r²SCAN gives it over 0.3 eV at its one k-point. The others are averaged in, and the mean is unsound if they are the majority.", "By our own rule, a cell is partly crystallised if its cations' strongest Bragg peak is over half a perfect crystal's. Glassy ones have 0.15 to 0.4 of it, and some lie between.", "The hybrid's gaps of these glasses can miss those of real films by about 2 eV either way. Silica's is 9.9 eV against a measured 8.9 (Afanas'ev and Stesmans, 2000)."], "against_photoemission": "This very pair wasn't compared. In the check's MgO on Si, the insulator's conduction edge over the channel's valence edge is 0.80 eV below one group's measured value, and the barrier for holes is 0.31 eV above what follows from that group's gap of the insulator. Nitrogen moves the valence edge, and this design may miss by another amount.", "this_stack": {"electron_barrier_ev": 0.521, "hole_barrier_ev": 3.009, "r2scan_gap_at_one_k_point_ev": 0.703}, "mean_of_all_stacks": {"electron_barrier_ev": 1.097, "hole_barrier_ev": 2.432, "percent_with_a_gap": 90.0}, "partly_crystallised": false, "strongest_bragg_peak_of_the_cations": 0.32, "mean_atom_of_the_channel_faces": {"bonds_to_insulator_anions": 2.0, "bonds_to_insulator_cations": 0.188, "bonds_along_the_face": 0.0, "share_with_under_four_bonds": 0.0}, "largest_force_left_ev_angstrom": 0.088, "quench_ps": 13.8, "structure_from_learned_potential": {"lattice_angstrom": [[10.88, 0.0, 0.0], [0.0, 10.88, 0.0], [0.0, 0.0, 31.62]], "sites_fractional": [["Si", 0.0191, 0.0284, 0.4427], ["Si", 0.2436, 0.2207, 0.4399], ["Si", 0.9857, 0.4939, 0.4308], ["Si", 0.2821, 0.7726, 0.4339], ["Si", 0.4934, 0.9884, 0.4234], ["Si", 0.7779, 0.2801, 0.433], ["Si", 0.5369, 0.5172, 0.4354], ["Si", 0.7205, 0.7468, 0.4295], ["Si", 0.1319, 0.3706, 0.3937], ["Si", 0.372, 0.1297, 0.3865], ["Si", 0.124, 0.8797, 0.3946], ["Si", 0.3818, 0.6198, 0.3916], ["Si", 0.6349, 0.3813, 0.3876], ["Si", 0.8877, 0.1325, 0.3921], ["Si", 0.6267, 0.8771, 0.3811], ["Si", 0.8733, 0.6343, 0.3888], ["Si", 0.0066, 0.2538, 0.3461], ["Si", 0.2464, 0.9985, 0.3457], ["Si", 0.0046, 0.7555, 0.3469], ["Si", 0.2512, 0.4993, 0.3477], ["Si", 0.5033, 0.2543, 0.3453], ["Si", 0.7593, 0.0088, 0.3452], ["Si", 0.4965, 0.7458, 0.3436], ["Si", 0.7549, 0.506, 0.3438], ["Si", 0.125, 0.125, 0.3011], ["Si", 0.375, 0.375, 0.3011], ["Si", 0.125, 0.625, 0.3011], ["Si", 0.375, 0.875, 0.3011], ["Si", 0.625, 0.125, 0.3011], ["Si", 0.875, 0.375, 0.3011], ["Si", 0.625, 0.625, 0.3011], ["Si", 0.875, 0.875, 0.3011], ["Si", 0.0, 0.0, 0.2581], ["Si", 0.25, 0.25, 0.2581], ["Si", 0.0, 0.5, 0.2581], ["Si", 0.25, 0.75, 0.2581], ["Si", 0.5, 0.0, 0.2581], ["Si", 0.75, 0.25, 0.2581], ["Si", 0.5, 0.5, 0.2581], ["Si", 0.75, 0.75, 0.2581], ["Si", 0.125, 0.375, 0.215], ["Si", 0.375, 0.125, 0.215], ["Si", 0.125, 0.875, 0.215], ["Si", 0.375, 0.625, 0.215], ["Si", 0.625, 0.375, 0.215], ["Si", 0.875, 0.125, 0.215], ["Si", 0.625, 0.875, 0.215], ["Si", 0.875, 0.625, 0.215], ["Si", 0.0, 0.25, 0.172], ["Si", 0.25, 0.0, 0.172], ["Si", 0.0, 0.75, 0.172], ["Si", 0.25, 0.5, 0.172], ["Si", 0.5, 0.25, 0.172], ["Si", 0.75, 0.0, 0.172], ["Si", 0.5, 0.75, 0.172], ["Si", 0.75, 0.5, 0.172], ["Si", 0.125, 0.125, 0.129], ["Si", 0.375, 0.375, 0.129], ["Si", 0.125, 0.625, 0.129], ["Si", 0.375, 0.875, 0.129], ["Si", 0.625, 0.125, 0.129], ["Si", 0.875, 0.375, 0.129], ["Si", 0.625, 0.625, 0.129], ["Si", 0.875, 0.875, 0.129], ["Si", 0.9984, 0.0, 0.0833], ["Si", 0.245, 0.254, 0.0855], ["Si", 0.9995, 0.4979, 0.0875], ["Si", 0.2489, 0.7523, 0.0833], ["Si", 0.5013, 0.0012, 0.0876], ["Si", 0.7523, 0.2457, 0.087], ["Si", 0.4974, 0.5017, 0.0843], ["Si", 0.7508, 0.7481, 0.0853], ["Si", 0.1148, 0.3746, 0.0421], ["Si", 0.3763, 0.128, 0.046], ["Si", 0.125, 0.8813, 0.0379], ["Si", 0.3701, 0.6217, 0.0387], ["Si", 0.633, 0.3741, 0.0453], ["Si", 0.8657, 0.1213, 0.04], ["Si", 0.6259, 0.8792, 0.0438], ["Si", 0.8734, 0.614, 0.0439], ["Si", 0.9703, 0.2635, 0.9985], ["Si", 0.2831, 0.9926, 0.9979], ["Si", 0.007, 0.7289, 0.0017], ["Si", 0.2119, 0.5203, 0.9972], ["Si", 0.5221, 0.2353, 0.0058], ["Si", 0.7181, 0.0203, 0.9941], ["Si", 0.4836, 0.7752, 0.0021], ["Si", 0.7751, 0.459, 0.9982], ["O", 0.3475, 0.7869, 0.6192], ["O", 0.7304, 0.6859, 0.8047], ["Mg", 0.9814, 0.0866, 0.8143], ["N", 0.3331, 0.2479, 0.4842], ["Hf", 0.1544, 0.6348, 0.5199], ["Hf", 0.4487, 0.1323, 0.9228], ["Hf", 0.2252, 0.1329, 0.5238], ["Mg", 0.3354, 0.7373, 0.756], ["O", 0.486, 0.1313, 0.7252], ["O", 0.5835, 0.9967, 0.8106], ["O", 0.3372, 0.3932, 0.6328], ["Mg", 0.5493, 0.9618, 0.7484], ["N", 0.3818, 0.6512, 0.6989], ["O", 0.1316, 0.5951, 0.6451], ["O", 0.484, 0.9182, 0.6882], ["Hf", 0.1789, 0.9579, 0.9037], ["N", 0.2763, 0.0671, 0.9489], ["Mg", 0.1299, 0.2512, 0.6781], ["O", 0.9344, 0.9875, 0.4838], ["Mg", 0.3989, 0.8807, 0.5029], ["O", 0.556, 0.6206, 0.6132], ["Mg", 0.1308, 0.7558, 0.8396], ["O", 0.0826, 0.2412, 0.7965], ["O", 0.6943, 0.0585, 0.5519], ["Mg", 0.3885, 0.3955, 0.5226], ["O", 0.1096, 0.774, 0.5612], ["O", 0.754, 0.9753, 0.9449], ["O", 0.8717, 0.4317, 0.7118], ["Mg", 0.5858, 0.5626, 0.821], ["O", 0.392, 0.8841, 0.4399], ["O", 0.7093, 0.2135, 0.4727], ["O", 0.8645, 0.8309, 0.5783], ["N", 0.7275, 0.9095, 0.7399], ["O", 0.4788, 0.9688, 0.8923], ["Mg", 0.8522, 0.2646, 0.6648], ["O", 0.379, 0.8773, 0.9881], ["Mg", 0.4069, 0.4218, 0.9205], ["Hf", 0.7345, 0.7038, 0.5959], ["Mg", 0.2339, 0.7273, 0.6657], ["N", 0.1112, 0.6292, 0.9804], ["N", 0.8647, 0.3526, 0.9736], ["O", 0.0634, 0.8141, 0.9058], ["O", 0.3385, 0.1384, 0.8227], ["Mg", 0.7255, 0.5023, 0.6756], ["Mg", 0.4177, 0.678, 0.5724], ["Mg", 0.2319, 0.321, 0.7671], ["Mg", 0.0072, 0.6781, 0.603], ["N", 0.0176, 0.5223, 0.5634], ["O", 0.9493, 0.5286, 0.8907], ["Hf", 0.5708, 0.2919, 0.7382], ["O", 0.166, 0.3938, 0.7154], ["Mg", 0.7422, 0.6936, 0.9587], ["Mg", 0.1948, 0.2689, 0.9388], ["Mg", 0.317, 0.5648, 0.8258], ["O", 0.2942, 0.5413, 0.552], ["Mg", 0.881, 0.4406, 0.604], ["N", 0.7557, 0.7551, 0.8975], ["Mg", 0.825, 0.5581, 0.7589], ["O", 0.9501, 0.7559, 0.8314], ["O", 0.4489, 0.6335, 0.79], ["O", 0.1731, 0.8583, 0.7039], ["Mg", 0.3248, 0.9937, 0.7093], ["Hf", 0.4969, 0.7506, 0.6614], ["Hf", 0.4411, 0.3018, 0.8333], ["O", 0.2183, 0.1005, 0.6761], ["Mg", 0.3155, 0.4751, 0.6873], ["O", 0.5585, 0.1963, 0.8757], ["N", 0.3512, 0.0132, 0.5479], ["O", 0.2594, 0.4409, 0.9553], ["O", 0.8406, 0.1521, 0.6136], ["Mg", 0.9614, 0.1994, 0.9039], ["O", 0.5466, 0.0377, 0.4691], ["Mg", 0.7919, 0.408, 0.9122], ["Mg", 0.2286, 0.9084, 0.5808], ["Hf", 0.0706, 0.4458, 0.8448], ["O", 0.6804, 0.8475, 0.637], ["O", 0.9653, 0.953, 0.7696], ["O", 0.9043, 0.7135, 0.7366], ["O", 0.8296, 0.1733, 0.7852], ["N", 0.8439, 0.6245, 0.6386], ["Mg", 0.7627, 0.3689, 0.8166], ["Mg", 0.802, 0.9772, 0.6081], ["O", 0.5456, 0.4222, 0.6924], ["O", 0.3363, 0.2596, 0.8939], ["O", 0.7608, 0.6096, 0.5401], ["N", 0.0245, 0.3452, 0.6343], ["Mg", 0.5254, 0.4324, 0.624], ["O", 0.7409, 0.8344, 0.472], ["Mg", 0.5287, 0.9887, 0.568], ["Mg", 0.6054, 0.8621, 0.9137], ["Mg", 0.6466, 0.7162, 0.5059], ["O", 0.7209, 0.3707, 0.6298], ["Mg", 0.5678, 0.0778, 0.6717], ["O", 0.567, 0.7502, 0.9599], ["O", 0.52, 0.3295, 0.5688], ["O", 0.5949, 0.1129, 0.981], ["Mg", 0.3829, 0.2239, 0.5991], ["O", 0.3799, 0.9125, 0.7683], ["O", 0.5423, 0.127, 0.6147], ["Mg", 0.7346, 0.0208, 0.4875], ["O", 0.4141, 0.345, 0.7685], ["O", 0.7125, 0.1784, 0.7016], ["Mg", 0.9854, 0.9047, 0.5372], ["N", 0.0289, 0.5617, 0.4772], ["O", 0.8982, 0.9457, 0.6767], ["O", 0.2459, 0.394, 0.8237], ["N", 0.8181, 0.9766, 0.8485], ["N", 0.1366, 0.1184, 0.462], ["Hf", 0.7033, 0.1247, 0.8388], ["O", 0.183, 0.7013, 0.7846], ["O", 0.6111, 0.2616, 0.8033], ["O", 0.8128, 0.2539, 0.8717], ["N", 0.2655, 0.7439, 0.4864], ["O", 0.7109, 0.5207, 0.9562], ["O", 0.7115, 0.4885, 0.8602], ["Mg", 0.1857, 0.2076, 0.8488], ["Mg", 0.5226, 0.2311, 0.4704], ["Hf", 0.8265, 0.6318, 0.8579], ["O", 0.8258, 0.3424, 0.5512], ["O", 0.1722, 0.5939, 0.8653], ["O", 0.6484, 0.6669, 0.6995], ["O", 0.0425, 0.1915, 0.9605], ["Hf", 0.4059, 0.9726, 0.8276], ["O", 0.9775, 0.1745, 0.7074], ["Mg", 0.0178, 0.1905, 0.5896], ["O", 0.0884, 0.3191, 0.8875], ["O", 0.5045, 0.4292, 0.4761], ["O", 0.8736, 0.3923, 0.4539], ["Hf", 0.8174, 0.8529, 0.7967], ["Mg", 0.0241, 0.4903, 0.6812], ["Hf", 0.1675, 0.4277, 0.5978], ["O", 0.5286, 0.8, 0.5433], ["O", 0.9227, 0.4563, 0.8027], ["O", 0.4737, 0.2933, 0.9606], ["Hf", 0.8367, 0.0632, 0.729], ["N", 0.2078, 0.2676, 0.569], ["N", 0.0672, 0.0668, 0.8739], ["Mg", 0.0827, 0.6286, 0.9188], ["Mg", 0.066, 0.7933, 0.7499], ["Hf", 0.6909, 0.233, 0.5789], ["O", 0.6622, 0.4668, 0.7685], ["Mg", 0.0728, 0.0002, 0.6849], ["Hf", 0.8821, 0.887, 0.9034], ["N", 0.6295, 0.6335, 0.4505], ["O", 0.9041, 0.7818, 0.9672], ["Mg", 0.5297, 0.5708, 0.7358], ["O", 0.456, 0.4693, 0.861], ["Mg", 0.9604, 0.3116, 0.7552], ["Hf", 0.8891, 0.4917, 0.5171], ["O", 0.0846, 0.034, 0.5657], ["O", 0.2656, 0.8772, 0.8557], ["Hf", 0.7929, 0.79, 0.6925]]}, "structure_after_r2scan": {"lattice_angstrom": [[10.88, 0.0, 0.0], [0.0, 10.88, 0.0], [0.0, 0.0, 31.62]], "sites_fractional": [["Si", 0.0174, 0.0276, 0.4409], ["Si", 0.2432, 0.2177, 0.4386], ["Si", 0.9839, 0.4914, 0.4297], ["Si", 0.2785, 0.7691, 0.4323], ["Si", 0.4891, 0.9844, 0.4213], ["Si", 0.7772, 0.2792, 0.4298], ["Si", 0.5354, 0.5149, 0.4332], ["Si", 0.7199, 0.7452, 0.4275], ["Si", 0.132, 0.3697, 0.3936], ["Si", 0.3701, 0.1286, 0.3853], ["Si", 0.1215, 0.8781, 0.3942], ["Si", 0.3801, 0.6179, 0.391], ["Si", 0.6339, 0.3807, 0.3858], ["Si", 0.8882, 0.1315, 0.3905], ["Si", 0.626, 0.8761, 0.3798], ["Si", 0.8738, 0.6334, 0.3884], ["Si", 0.0071, 0.2541, 0.3453], ["Si", 0.2447, 0.9966, 0.345], ["Si", 0.0039, 0.7544, 0.346], ["Si", 0.2502, 0.4986, 0.3468], ["Si", 0.5027, 0.2529, 0.3444], ["Si", 0.7585, 0.0084, 0.3444], ["Si", 0.4952, 0.7443, 0.343], ["Si", 0.7551, 0.5063, 0.3431], ["Si", 0.125, 0.125, 0.3011], ["Si", 0.375, 0.375, 0.3011], ["Si", 0.125, 0.625, 0.3011], ["Si", 0.375, 0.875, 0.3011], ["Si", 0.625, 0.125, 0.3011], ["Si", 0.875, 0.375, 0.3011], ["Si", 0.625, 0.625, 0.3011], ["Si", 0.875, 0.875, 0.3011], ["Si", 0.0, 0.0, 0.2581], ["Si", 0.25, 0.25, 0.2581], ["Si", 0.0, 0.5, 0.2581], ["Si", 0.25, 0.75, 0.2581], ["Si", 0.5, 0.0, 0.2581], ["Si", 0.75, 0.25, 0.2581], ["Si", 0.5, 0.5, 0.2581], ["Si", 0.75, 0.75, 0.2581], ["Si", 0.125, 0.375, 0.215], ["Si", 0.375, 0.125, 0.215], ["Si", 0.125, 0.875, 0.215], ["Si", 0.375, 0.625, 0.215], ["Si", 0.625, 0.375, 0.215], ["Si", 0.875, 0.125, 0.215], ["Si", 0.625, 0.875, 0.215], ["Si", 0.875, 0.625, 0.215], ["Si", 0.0, 0.25, 0.172], ["Si", 0.25, 0.0, 0.172], ["Si", 0.0, 0.75, 0.172], ["Si", 0.25, 0.5, 0.172], ["Si", 0.5, 0.25, 0.172], ["Si", 0.75, 0.0, 0.172], ["Si", 0.5, 0.75, 0.172], ["Si", 0.75, 0.5, 0.172], ["Si", 0.125, 0.125, 0.129], ["Si", 0.375, 0.375, 0.129], ["Si", 0.125, 0.625, 0.129], ["Si", 0.375, 0.875, 0.129], ["Si", 0.625, 0.125, 0.129], ["Si", 0.875, 0.375, 0.129], ["Si", 0.625, 0.625, 0.129], ["Si", 0.875, 0.875, 0.129], ["Si", 0.9982, 0.9995, 0.0834], ["Si", 0.2452, 0.2533, 0.0852], ["Si", 0.9995, 0.4968, 0.0869], ["Si", 0.2497, 0.7513, 0.0831], ["Si", 0.5008, 0.002, 0.0872], ["Si", 0.7514, 0.2458, 0.0868], ["Si", 0.4972, 0.5017, 0.0842], ["Si", 0.7506, 0.748, 0.0852], ["Si", 0.114, 0.3714, 0.0411], ["Si", 0.3747, 0.1269, 0.0447], ["Si", 0.1247, 0.8802, 0.0377], ["Si", 0.3691, 0.6187, 0.0376], ["Si", 0.6321, 0.3747, 0.0447], ["Si", 0.8642, 0.1198, 0.0398], ["Si", 0.6242, 0.8778, 0.0434], ["Si", 0.8716, 0.6139, 0.0432], ["Si", 0.9688, 0.2601, 0.9979], ["Si", 0.284, 0.9889, 0.9965], ["Si", 0.0072, 0.7284, 0.0017], ["Si", 0.2098, 0.5174, 0.9963], ["Si", 0.5205, 0.2362, 0.005], ["Si", 0.7144, 0.0195, 0.9941], ["Si", 0.4829, 0.7728, 0.0017], ["Si", 0.7743, 0.4576, 0.9971], ["O", 0.3421, 0.7771, 0.6187], ["O", 0.7281, 0.6777, 0.804], ["Mg", 0.9799, 0.0696, 0.8136], ["N", 0.3327, 0.2426, 0.4831], ["Hf", 0.1512, 0.6296, 0.519], ["Hf", 0.4484, 0.1267, 0.9237], ["Hf", 0.2237, 0.1261, 0.5225], ["Mg", 0.3308, 0.7265, 0.7543], ["O", 0.4821, 0.1187, 0.7254], ["O", 0.5817, 0.988, 0.8104], ["O", 0.3398, 0.3866, 0.6309], ["Mg", 0.5485, 0.9483, 0.7487], ["N", 0.3819, 0.6374, 0.6977], ["O", 0.1259, 0.5849, 0.6442], ["O", 0.4797, 0.9065, 0.6881], ["Hf", 0.1751, 0.9467, 0.9038], ["N", 0.2737, 0.0618, 0.947], ["Mg", 0.1218, 0.2324, 0.6781], ["O", 0.9319, 0.9861, 0.4817], ["Mg", 0.3969, 0.8726, 0.5015], ["O", 0.5536, 0.6151, 0.6116], ["Mg", 0.1319, 0.7422, 0.8411], ["O", 0.0813, 0.2176, 0.794], ["O", 0.6789, 0.0677, 0.5446], ["Mg", 0.387, 0.3913, 0.5205], ["O", 0.103, 0.7688, 0.5604], ["O", 0.7512, 0.9747, 0.9445], ["O", 0.8725, 0.4214, 0.7105], ["Mg", 0.5846, 0.5545, 0.8204], ["O", 0.3894, 0.8791, 0.4384], ["O", 0.7074, 0.2119, 0.4689], ["O", 0.8547, 0.8343, 0.5761], ["N", 0.7264, 0.8982, 0.7387], ["O", 0.4766, 0.962, 0.8919], ["Mg", 0.8479, 0.2575, 0.6636], ["O", 0.3807, 0.8748, 0.9852], ["Mg", 0.4006, 0.4166, 0.9189], ["Hf", 0.7304, 0.7035, 0.5937], ["Mg", 0.2311, 0.7119, 0.6664], ["N", 0.1106, 0.6286, 0.98], ["N", 0.8654, 0.352, 0.9729], ["O", 0.0561, 0.8017, 0.9018], ["O", 0.3342, 0.1286, 0.821], ["Mg", 0.7285, 0.4963, 0.6747], ["Mg", 0.4149, 0.6717, 0.5716], ["Mg", 0.2293, 0.2974, 0.7658], ["Mg", 0.0068, 0.6669, 0.6029], ["N", 0.0169, 0.5139, 0.5624], ["O", 0.9485, 0.5222, 0.8893], ["Hf", 0.5663, 0.281, 0.7382], ["O", 0.1703, 0.377, 0.7137], ["Mg", 0.744, 0.6915, 0.9596], ["Mg", 0.1928, 0.262, 0.9386], ["Mg", 0.3126, 0.5548, 0.822], ["O", 0.2922, 0.5359, 0.5509], ["Mg", 0.8796, 0.4346, 0.6033], ["N", 0.7583, 0.7526, 0.8964], ["Mg", 0.8245, 0.5437, 0.7583], ["O", 0.9563, 0.7336, 0.8223], ["O", 0.4498, 0.6241, 0.7885], ["O", 0.1734, 0.8297, 0.7099], ["Mg", 0.3271, 0.9829, 0.7133], ["Hf", 0.4925, 0.74, 0.6607], ["Hf", 0.4385, 0.2907, 0.8331], ["O", 0.2063, 0.0819, 0.6861], ["Mg", 0.331, 0.4525, 0.6885], ["O", 0.5551, 0.185, 0.8748], ["N", 0.347, 0.0031, 0.5459], ["O", 0.2527, 0.4393, 0.9531], ["O", 0.834, 0.1422, 0.6123], ["Mg", 0.9595, 0.1927, 0.9034], ["O", 0.544, 0.0347, 0.4664], ["Mg", 0.792, 0.4043, 0.912], ["Mg", 0.223, 0.9011, 0.5795], ["Hf", 0.0708, 0.4392, 0.8444], ["O", 0.6782, 0.8414, 0.6375], ["O", 0.9698, 0.9424, 0.7648], ["O", 0.9021, 0.6964, 0.7344], ["O", 0.8246, 0.1592, 0.7841], ["N", 0.8398, 0.6241, 0.6367], ["Mg", 0.7599, 0.3594, 0.8173], ["Mg", 0.8184, 0.965, 0.6168], ["O", 0.5342, 0.4101, 0.6926], ["O", 0.3344, 0.2517, 0.8928], ["O", 0.7611, 0.6059, 0.5388], ["N", 0.0226, 0.3327, 0.6329], ["Mg", 0.5282, 0.4268, 0.6223], ["O", 0.7391, 0.8323, 0.4702], ["Mg", 0.5262, 0.9862, 0.5657], ["Mg", 0.6032, 0.8558, 0.9137], ["Mg", 0.6468, 0.711, 0.5036], ["O", 0.7193, 0.368, 0.6295], ["Mg", 0.5591, 0.0674, 0.6706], ["O", 0.5673, 0.7445, 0.9596], ["O", 0.5206, 0.3257, 0.5668], ["O", 0.5937, 0.1137, 0.9794], ["Mg", 0.3853, 0.224, 0.5964], ["O", 0.3794, 0.8993, 0.7693], ["O", 0.5368, 0.1204, 0.6135], ["Mg", 0.7312, 0.0203, 0.484], ["O", 0.4103, 0.3321, 0.7679], ["O", 0.7053, 0.1692, 0.6996], ["Mg", 0.9779, 0.9023, 0.5356], ["N", 0.0257, 0.5572, 0.4766], ["O", 0.8982, 0.9343, 0.6755], ["O", 0.2399, 0.3824, 0.8212], ["N", 0.823, 0.9655, 0.8456], ["N", 0.1361, 0.1158, 0.4599], ["Hf", 0.7027, 0.1132, 0.8383], ["O", 0.1898, 0.6739, 0.7873], ["O", 0.6094, 0.251, 0.8028], ["O", 0.81, 0.2458, 0.8709], ["N", 0.2601, 0.7393, 0.4849], ["O", 0.7116, 0.5191, 0.9546], ["O", 0.7127, 0.4844, 0.8593], ["Mg", 0.1815, 0.1967, 0.848], ["Mg", 0.5215, 0.2265, 0.4689], ["Hf", 0.8271, 0.6277, 0.8568], ["O", 0.8264, 0.3335, 0.5503], ["O", 0.1755, 0.5815, 0.8666], ["O", 0.6472, 0.6553, 0.6985], ["O", 0.0393, 0.1868, 0.9596], ["Hf", 0.4044, 0.9648, 0.8278], ["O", 0.9671, 0.1669, 0.707], ["Mg", 0.0114, 0.186, 0.5875], ["O", 0.0862, 0.31, 0.8858], ["O", 0.5019, 0.4285, 0.4742], ["O", 0.8725, 0.3901, 0.4513], ["Hf", 0.8186, 0.8417, 0.7943], ["Mg", 0.0311, 0.4718, 0.6813], ["Hf", 0.1688, 0.4199, 0.5972], ["O", 0.528, 0.7921, 0.542], ["O", 0.9235, 0.44, 0.8012], ["O", 0.4709, 0.2921, 0.9593], ["Hf", 0.8278, 0.0566, 0.7278], ["N", 0.2092, 0.2623, 0.5674], ["N", 0.0642, 0.0555, 0.8742], ["Mg", 0.0823, 0.6168, 0.9191], ["Mg", 0.0629, 0.7598, 0.7547], ["Hf", 0.6886, 0.2245, 0.5766], ["O", 0.6615, 0.4553, 0.7674], ["Mg", 0.0683, 0.9772, 0.7009], ["Hf", 0.8805, 0.8858, 0.9052], ["N", 0.6286, 0.6315, 0.4474], ["O", 0.9066, 0.7849, 0.9665], ["Mg", 0.5298, 0.5623, 0.7353], ["O", 0.4534, 0.4596, 0.8588], ["Mg", 0.9565, 0.2964, 0.7557], ["Hf", 0.8881, 0.4845, 0.5165], ["O", 0.0806, 0.0306, 0.5633], ["O", 0.2621, 0.8703, 0.8551], ["Hf", 0.7926, 0.7756, 0.6908]]}, "definitions": "The barrier for holes is the channel's valence edge less the insulator's, and that for electrons is the insulator's conduction edge less the channel's. By our own rule, the glass's valence edge passes over one filled level for every 20 anions, which in oxides usually puts it 0.2 to 0.7 eV under the highest, and with nitrogen can put it further. Its conduction edge passes over up to as many empty levels that are spread over fewer than ten atoms.", "run_times": ["r²SCAN and HSE06 on the channel's crystal in our DFT code (8 atoms): 26 s on 16 vCPUs (Intel Xeon).", "melt, quench and vibrations of the glass with PET-MAD, 6 runs (124 atoms): 1,098 to 3,305 s each on 4 vCPUs (AMD EPYC, Intel Xeon).", "r²SCAN relaxation of the glass in our DFT code, 6 runs (124 atoms): 151 to 532 s each on 16 vCPUs (AMD EPYC, Intel Xeon).", "levels of the glass in our DFT code, once with HSE06 and twice with dielectric-dependent PBE0, 6 runs (124 atoms): 414 to 1,135 s each on 16 vCPUs (AMD EPYC, Intel Xeon).", "melt and quench of the insulator on the channel with PET-MAD, 10 runs (240 atoms): 863 to 1,317 s each on 16 vCPUs (AMD EPYC, Intel Xeon).", "r²SCAN relaxation of the stack in our DFT code, 10 runs (240 atoms): 145 to 435 s each on 16 vCPUs (AMD EPYC, Intel Xeon)."]}